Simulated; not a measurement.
{"series": "A free film of a compound in the phase α-PbO₂-type (Pbcn) with (001) faces, 4 layers of cations thick, at its crystal's own lattice, bare", "what_changes": "the compound", "about": "These values are gathered from the members' own records, and the series may have further members that aren't given here. A pair of members is compared in the methods that have both. The methods disagree on it if two put it in opposite orders, each by more than any stated margin, and it's otherwise too close to tell if one is within that margin. Signs are counted likewise. A percentage is null where the mean size is within the margin. Agreement between methods doesn't show that they're right.", "quantities": [{"quantity": "the mean surface energy of its two faces, in J/m²", "methods_and_checks": ["Single points, in VASP unless another code is named, on r²SCAN+rVV10 structures that the learned potential PET-MAD searched, at 0 K with static nuclei. One-shot HSE06 is HSE06's energy and levels on r²SCAN+rVV10's orbitals, without self-consistency. r²SCAN+rVV10's bare surface energies, as means over Wulff shapes, against 17 measured on oxides, nearly all by calorimetry on powders: 28% off on average (our mark is 25%), and 7 are too large in size; the changes between them are 79% off (mark 50%), and 37 of 49 go the right way. This missed our marks. The measurements disagree too: monoclinic ZrO2 has 3.45 J/m² by its heat of solution (Radha et al., 2009), and 1.93 by that of adsorbing water (Drazin and Castro, 2015). r²SCAN+rVV10's shifts of the outer atoms, against 18 from diffraction on TiO2, Al2O3, MgO and ZnO: 64% off on average (our mark is 40%), and 12 are too large in size; 16 of 18 have the right sign. This missed our marks. A search with twice the effort, from another seed, found a lower form, by over 0.02 J/m², in 0 of 40 bare films that keep their phase. The largest gain was 0.00 J/m², or 0% of their mean surface energy. The records give the forms so found, but a film with no such start may have missed as much."], "members": [{"member": "TiO2", "r²SCAN+rVV10": 1.511, "r²SCAN": 1.276, "PBEsol": 1.165, "LDA": 1.411, "one-shot HSE06": 1.124, "HSE06": 1.132}, {"member": "SnO2", "note": "A film that we count as having left this phase is 0.11 J/m² lower in r²SCAN+rVV10. Any faces with which it leaves its phase are passed over, so its faces needn't be those that it has at other thicknesses.", "r²SCAN+rVV10": 1.932, "r²SCAN": 1.709, "PBEsol": 1.547, "LDA": 1.802, "one-shot HSE06": 1.608}, {"member": "GeO2", "note": "It narrowly fails our marks itself, but is counted as keeping its phase, since it has a thicker film's faces.", "r²SCAN+rVV10": 1.716, "r²SCAN": 1.419, "PBEsol": 1.224, "LDA": 1.564, "one-shot HSE06": 1.206}], "agreement": {"margin": 0.02, "all methods": {"on_each_member's_sign": {"agree": 3, "disagree": 0}, "on_each_pair's_order": {"agree": 3, "disagree": 0}}, "r²SCAN against r²SCAN+rVV10": {"on_each_member's_sign": {"agree": 3, "disagree": 0}, "on_each_pair's_order": {"agree": 3, "disagree": 0}, "mean_difference": -0.252, "mean_absolute_difference_as_percent_of_the_mean_size": 14.6, "mean_absolute_difference_in_changes_between_members_as_percent_of_their_mean_size": 17.6}, "PBEsol against r²SCAN+rVV10": {"on_each_member's_sign": {"agree": 3, "disagree": 0}, "on_each_pair's_order": {"agree": 3, "disagree": 0}, "mean_difference": -0.408, "mean_absolute_difference_as_percent_of_the_mean_size": 23.7, "mean_absolute_difference_in_changes_between_members_as_percent_of_their_mean_size": 34.7}, "LDA against r²SCAN+rVV10": {"on_each_member's_sign": {"agree": 3, "disagree": 0}, "on_each_pair's_order": {"agree": 3, "disagree": 0}, "mean_difference": -0.127, "mean_absolute_difference_as_percent_of_the_mean_size": 7.4, "mean_absolute_difference_in_changes_between_members_as_percent_of_their_mean_size": 12.4}, "one-shot HSE06 against r²SCAN+rVV10": {"on_each_member's_sign": {"agree": 3, "disagree": 0}, "on_each_pair's_order": {"agree": 3, "disagree": 0}, "mean_difference": -0.407, "mean_absolute_difference_as_percent_of_the_mean_size": 23.7, "mean_absolute_difference_in_changes_between_members_as_percent_of_their_mean_size": 44.2}}}, {"quantity": "the film's energy over the compound's usual crystal, in meV per cation", "methods_and_checks": ["Single points, in VASP unless another code is named, on r²SCAN+rVV10 structures that the learned potential PET-MAD searched, at 0 K with static nuclei. One-shot HSE06 is HSE06's energy and levels on r²SCAN+rVV10's orbitals, without self-consistency. r²SCAN+rVV10's bare surface energies, as means over Wulff shapes, against 17 measured on oxides, nearly all by calorimetry on powders: 28% off on average (our mark is 25%), and 7 are too large in size; the changes between them are 79% off (mark 50%), and 37 of 49 go the right way. This missed our marks. The measurements disagree too: monoclinic ZrO2 has 3.45 J/m² by its heat of solution (Radha et al., 2009), and 1.93 by that of adsorbing water (Drazin and Castro, 2015). r²SCAN+rVV10's shifts of the outer atoms, against 18 from diffraction on TiO2, Al2O3, MgO and ZnO: 64% off on average (our mark is 40%), and 12 are too large in size; 16 of 18 have the right sign. This missed our marks. A search with twice the effort, from another seed, found a lower form, by over 0.02 J/m², in 0 of 40 bare films that keep their phase. The largest gain was 0.00 J/m², or 0% of their mean surface energy. The records give the forms so found, but a film with no such start may have missed as much."], "members": [{"member": "TiO2", "r²SCAN+rVV10": 561.1, "r²SCAN": 476.8, "PBEsol": 430.2, "LDA": 520.7, "one-shot HSE06": 428.6, "HSE06": 433.6}, {"member": "SnO2", "note": "A film that we count as having left this phase is 0.11 J/m² lower in r²SCAN+rVV10. Any faces with which it leaves its phase are passed over, so its faces needn't be those that it has at other thicknesses.", "r²SCAN+rVV10": 857.4, "r²SCAN": 772.3, "PBEsol": 696.0, "LDA": 798.1, "one-shot HSE06": 739.0}, {"member": "GeO2", "note": "It narrowly fails our marks itself, but is counted as keeping its phase, since it has a thicker film's faces.", "r²SCAN+rVV10": 713.5, "r²SCAN": 616.1, "PBEsol": 535.7, "LDA": 650.5, "one-shot HSE06": 546.3}], "agreement": {"margin": 3.0, "all methods": {"on_each_member's_sign": {"agree": 3, "disagree": 0}, "on_each_pair's_order": {"agree": 3, "disagree": 0}}, "r²SCAN against r²SCAN+rVV10": {"on_each_member's_sign": {"agree": 3, "disagree": 0}, "on_each_pair's_order": {"agree": 3, "disagree": 0}, "mean_difference": -88.9, "mean_absolute_difference_as_percent_of_the_mean_size": 12.5, "mean_absolute_difference_in_changes_between_members_as_percent_of_their_mean_size": 4.4}, "PBEsol against r²SCAN+rVV10": {"on_each_member's_sign": {"agree": 3, "disagree": 0}, "on_each_pair's_order": {"agree": 3, "disagree": 0}, "mean_difference": -157.0, "mean_absolute_difference_as_percent_of_the_mean_size": 22.0, "mean_absolute_difference_in_changes_between_members_as_percent_of_their_mean_size": 15.8}, "LDA against r²SCAN+rVV10": {"on_each_member's_sign": {"agree": 3, "disagree": 0}, "on_each_pair's_order": {"agree": 3, "disagree": 0}, "mean_difference": -54.2, "mean_absolute_difference_as_percent_of_the_mean_size": 7.6, "mean_absolute_difference_in_changes_between_members_as_percent_of_their_mean_size": 7.6}, "one-shot HSE06 against r²SCAN+rVV10": {"on_each_member's_sign": {"agree": 3, "disagree": 0}, "on_each_pair's_order": {"agree": 3, "disagree": 0}, "mean_difference": -139.0, "mean_absolute_difference_as_percent_of_the_mean_size": 19.6, "mean_absolute_difference_in_changes_between_members_as_percent_of_their_mean_size": 16.5}}}, {"quantity": "the film's gap, in eV", "methods_and_checks": ["Single points, in VASP unless another code is named, on r²SCAN+rVV10 structures that the learned potential PET-MAD searched, at 0 K with static nuclei. One-shot HSE06 is HSE06's energy and levels on r²SCAN+rVV10's orbitals, without self-consistency. The crystals' ionisation energies in HSE06, one-shot or self-consistent, against 9 from photoemission on oxides and GaN: 7% off on average (our mark is 10%), and 3 are too large in size; the changes between them are 71% off (mark 50%), and 24 of 27 go the right way. This missed our marks. A search with twice the effort, from another seed, found a lower form, by over 0.02 J/m², in 0 of 40 bare films that keep their phase. The largest gain was 0.00 J/m², or 0% of their mean surface energy. The records give the forms so found, but a film with no such start may have missed as much. One-shot gaps are wider than self-consistent ones by 10% in TiO2, 32% in CeO2, and within 5% of them in our other compounds that had both."], "members": [{"member": "TiO2", "r²SCAN+rVV10": 2.95, "one-shot HSE06": 4.54, "HSE06": 4.14}, {"member": "SnO2", "note": "A film that we count as having left this phase is 0.11 J/m² lower in r²SCAN+rVV10. Any faces with which it leaves its phase are passed over, so its faces needn't be those that it has at other thicknesses.", "r²SCAN+rVV10": 1.14, "one-shot HSE06": 2.17}, {"member": "GeO2", "note": "It narrowly fails our marks itself, but is counted as keeping its phase, since it has a thicker film's faces.", "r²SCAN+rVV10": 3.51, "one-shot HSE06": 4.71}], "agreement": {"margin": 0.05, "all methods": {"on_each_member's_sign": {"agree": 3, "disagree": 0}, "on_each_pair's_order": {"agree": 3, "disagree": 0}}, "one-shot HSE06 against r²SCAN+rVV10": {"on_each_member's_sign": {"agree": 3, "disagree": 0}, "on_each_pair's_order": {"agree": 3, "disagree": 0}, "mean_difference": 1.27, "mean_absolute_difference_as_percent_of_the_mean_size": 50.3, "mean_absolute_difference_in_changes_between_members_as_percent_of_their_mean_size": 23.6}}}, {"quantity": "the crystal's ionisation energy through the film's faces, as their mean, in eV", "methods_and_checks": ["Single points, in VASP unless another code is named, on r²SCAN+rVV10 structures that the learned potential PET-MAD searched, at 0 K with static nuclei. One-shot HSE06 is HSE06's energy and levels on r²SCAN+rVV10's orbitals, without self-consistency. The crystals' ionisation energies in HSE06, one-shot or self-consistent, against 9 from photoemission on oxides and GaN: 7% off on average (our mark is 10%), and 3 are too large in size; the changes between them are 71% off (mark 50%), and 24 of 27 go the right way. This missed our marks. A search with twice the effort, from another seed, found a lower form, by over 0.02 J/m², in 0 of 40 bare films that keep their phase. The largest gain was 0.00 J/m², or 0% of their mean surface energy. The records give the forms so found, but a film with no such start may have missed as much. One-shot gaps are wider than self-consistent ones by 10% in TiO2, 32% in CeO2, and within 5% of them in our other compounds that had both."], "members": [{"member": "TiO2", "r²SCAN+rVV10": 7.47, "one-shot HSE06": 8.13, "HSE06": 8.17}, {"member": "SnO2", "note": "A film that we count as having left this phase is 0.11 J/m² lower in r²SCAN+rVV10. Any faces with which it leaves its phase are passed over, so its faces needn't be those that it has at other thicknesses.", "r²SCAN+rVV10": 8.47, "one-shot HSE06": 9.32}, {"member": "GeO2", "note": "It narrowly fails our marks itself, but is counted as keeping its phase, since it has a thicker film's faces.", "r²SCAN+rVV10": 9.05, "one-shot HSE06": 9.89}], "agreement": {"margin": 0.05, "all methods": {"on_each_member's_sign": {"agree": 3, "disagree": 0}, "on_each_pair's_order": {"agree": 3, "disagree": 0}}, "one-shot HSE06 against r²SCAN+rVV10": {"on_each_member's_sign": {"agree": 3, "disagree": 0}, "on_each_pair's_order": {"agree": 3, "disagree": 0}, "mean_difference": 0.783, "mean_absolute_difference_as_percent_of_the_mean_size": 9.4, "mean_absolute_difference_in_changes_between_members_as_percent_of_their_mean_size": 12.0}}}, {"quantity": "the mean surface stress, in N/m", "methods_and_checks": ["Single points, in VASP unless another code is named, on r²SCAN+rVV10 structures that the learned potential PET-MAD searched, at 0 K with static nuclei. One-shot HSE06 is HSE06's energy and levels on r²SCAN+rVV10's orbitals, without self-consistency. It hasn't been checked against measurements. A search with twice the effort, from another seed, found a lower form, by over 0.02 J/m², in 0 of 40 bare films that keep their phase. The largest gain was 0.00 J/m², or 0% of their mean surface energy. The records give the forms so found, but a film with no such start may have missed as much."], "members": [{"member": "TiO2", "r²SCAN+rVV10": 0.29}, {"member": "SnO2", "note": "A film that we count as having left this phase is 0.11 J/m² lower in r²SCAN+rVV10. Any faces with which it leaves its phase are passed over, so its faces needn't be those that it has at other thicknesses.", "r²SCAN+rVV10": 2.75}, {"member": "GeO2", "note": "It narrowly fails our marks itself, but is counted as keeping its phase, since it has a thicker film's faces.", "r²SCAN+rVV10": -3.51}]}]}